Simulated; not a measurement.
{"reaction": "InMe2Cl + NH3 → InMeCl(NH2) + CH4", "what": "Exchange of Me in chlorodimethylindium with NH3, in the gas", "ligands": {"Me": "methyl", "NH2": "amido"}, "about": "Each species is calculated as one uncharged molecule in vacuum, in its lowest form found, whatever its form in a real solid, liquid or vapour. Molecules are chosen to fill series, and some have never been made.", "series": ["Exchange of Me in MMe2Cl with NH3, in the gas", "Exchange of Me in InMe2Z with NH3, in the gas", "Exchange of Me in InMe2Cl with a co-reactant, in the gas"], "method": {"program": "The DFT code, in Gaussian basis sets, with all electrons and scalar relativity (X2C).", "structures": "Shapes, conformers and spins were searched with the learned potential OrbMol-v2. The lowest few of each spin were then relaxed in PBE0-D3(BJ), which also gave the harmonic vibrations. That used x2c-TZVPPall on C and H, and the energies' basis on other atoms.", "energies": "Single points on those structures, each with a search for lower electronic states, in x2c-TZVPPall (quadruple zeta from K on) with added diffuse functions, and with no counterpoise correction. Open shells are unrestricted, and so is a singlet where that lowers it. Each species has the spin that is lowest in ωB97M-V, which is the main method. ωB97M(2) is a double hybrid.", "CCSD(T)": "On restricted Hartree–Fock orbitals, in x2c-TZVPPall, plus MP2's change on going to x2c-QZVPPall with added diffuse functions. Hf to Hg instead have cc-pwCVTZ-PP and cc-pwCVQZ-PP, with core potentials. The valence is correlated, with any shells just under it, and the rest is frozen. It isn't extrapolated to a complete basis.", "thermal_terms": "An ideal gas at 1 bar, of rigid rotors with PBE0-D3(BJ)'s unscaled harmonic vibrations. The entropy of modes under about 100 cm⁻¹ is damped by Grimme's formula. Only one conformer counts, so entropies and free energies of floppy molecules are rough. All the methods share these terms, and the spin–orbit shift.", "charges_and_bond_orders": "Intrinsic charges and spin populations come from the DFT code's own form of intrinsic atomic orbitals, and bond orders are Wiberg–Mayer indices in similar orbitals.", "spin_orbit_coupling": "Its shift is that of self-consistent two-component PBE0, in a triple-zeta basis with spin–orbit core potentials on heavy atoms. A light degenerate radical has its first-order lowering instead, and a free F, Cl or Br atom has its hydride's shift plus that lowering (an atom's from the DFT code's built-in PBE atom)."}, "check_against_measurements": "This reaction counts as unchecked, as the check had too few cases like it. On 30 measured exchange enthalpies (nearly all the mean, per ligand, of replacing all of a centre's halides, methyls or hydrides with HF or water), ωB97M-V is off by a mean of 5 kJ/mol (11%), and passes the marks that were set beforehand.", "check_of_the_search": "Of 139 random reactions that were searched again, with 2.5 times the effort and other random starts, 0 of 263 species and 2 of 32 saddles came out over 4 kJ/mol lower. The largest fall in a barrier was 41 kJ/mol (13%). The reaction enthalpies moved by a mean of 0.1 kJ/mol (0.04%). That leaves out 1 whose repeat hadn't ended.", "products_less_reactants": {"enthalpy_at_298_K_kJ_per_mol": {"ωB97M-V": -29.8, "PBE0-D3(BJ)": -27.4, "r²SCAN-D4": -33.0, "ωB97M(2)": -32.7, "CCSD(T)": -31.4}, "agreement": "The 5 values agree on its sign. They span 6 kJ/mol, or 19% of ωB97M-V's.", "its_parts_kJ_per_mol": {"ωB97M-V electronic energy": -28.9, "spin–orbit shift": 0.1, "PBE0-D3(BJ) zero-point energy": -0.2, "heating to 298 K": -0.9}, "PBE0-D3(BJ)_entropy_at_298_K_J_per_mol_K": -4, "ωB97M-V_Gibbs_energy_at_1_bar_kJ_per_mol": {"298 K": -29, "500 K": -29, "700 K": -29}, "D3(BJ)_dispersion's_part_of_PBE0's_value_kJ_per_mol": 0.8}, "barrier": {"path": "One step, in the reactant's spin, in which one molecule of the co-reactant binds to the centre, and passes a hydrogen to the leaving ligand's donor atom. No other mechanism was searched, and one may be faster. Any complex of the two reactants isn't calculated here. Where a Lewis acid meets a base such as NH3 or H2O, the barrier from their complex can be higher by 100 kJ/mol or more.", "search": "It's the lowest found in 16 tries with the learned potential OrbMol-v2, refined in PBE0-D3(BJ). Only the potential's own saddle, which lies close by, was followed downhill to both sides.", "check_against_measurements": "This kind of step is unchecked, as the check had no such case. A check on 9 measured activation energies (of β-hydride elimination from alkyls of B, Al and Ga, and of the decay of SiH4, Si2H6 and GeH4) missed its marks, as only 5 gave a saddle in PBE0. With ωB97M-V added for such saddles, 9 of the same cases give one, and ωB97M-V is off by a mean of 10 kJ/mol (6.3%), and most on Si2H6, whose saddle lies under its products. Its changes between like molecules are 83% off, and too few are clear for a verdict.", "from_the_separate_reactants_to_the_saddle_without_tunnelling": {"enthalpy_at_298_K_kJ_per_mol": {"ωB97M-V": 86.2, "PBE0-D3(BJ)": 75.7, "r²SCAN-D4": 67.5, "ωB97M(2)": 87.1, "CCSD(T)": 88.5}, "agreement": "The 5 values agree on its sign. They span 21 kJ/mol, or 24% of ωB97M-V's.", "its_parts_kJ_per_mol": {"ωB97M-V electronic energy": 96.4, "spin–orbit shift": 0.3, "PBE0-D3(BJ) zero-point energy": -6.1, "heating to 298 K": -4.3}, "PBE0-D3(BJ)_entropy_at_298_K_J_per_mol_K": -144, "ωB97M-V_Gibbs_energy_at_1_bar_kJ_per_mol": {"298 K": 129, "500 K": 159, "700 K": 188}, "D3(BJ)_dispersion's_part_of_PBE0's_value_kJ_per_mol": -8.8}, "saddle_in_PBE0-D3(BJ)": {"imaginary_wavenumber_cm⁻¹": 1548, "breaking": [{"bond": "N–H", "length_Å": 1.346, "order": 0.4}, {"bond": "In–C", "length_Å": 2.439, "order": 0.31}], "forming": [{"bond": "C–H", "length_Å": 1.407, "order": 0.42}, {"bond": "In–N", "length_Å": 2.166, "order": 0.54}], "moving_hydrogen's_intrinsic_charge_e": 0.28, "centre's_intrinsic_charge_e": 1.08, "atoms_Å": "In 0.000 0.000 0.000; C 0.675 -1.191 1.637; H -0.180 -1.514 2.228; H 1.337 -0.598 2.267; H 1.212 -2.064 1.269; C 1.666 0.325 -1.752; H 1.621 0.946 -2.650; H 2.093 0.994 -0.990; H 2.390 -0.478 -1.902; Cl -0.976 2.125 0.266; N -0.822 -0.779 -1.847; H 0.417 -0.274 -1.998; H -0.991 -1.768 -1.978; H -1.586 -0.260 -2.262"}}, "rates": {"method": "Transition-state theory for this one path, with no tunnelling or recrossing, for a free precursor molecule in 100 Pa of the co-reactant. It's capped where the step or its reverse would outrun the collisions of hard spheres 5 Å across. Where the two bind by over about 90 kJ/mol, most of the precursor can be held as their complex, and reacts more slowly than this. It's the forward rate alone, in the high-pressure limit, so a small molecule at a reactor's pressure can be far slower, and a surface far faster. The rates aren't checked against measurements, and an error of 10 kJ/mol changes one 8-fold at 300 °C. The methods share their entropies, whose error can be tenfold too, and isn't in the spread.", "200 °C": {"log10_of_the_rate_per_s": {"ωB97M-V": -7.1, "PBE0-D3(BJ)": -6.0, "r²SCAN-D4": -5.1, "ωB97M(2)": -7.2, "CCSD(T)": -7.4}, "spread_across_methods_in_powers_of_ten": 2.3, "in_ωB97M-V": {"set_by": "the saddle", "ΔH_kJ_per_mol": 87, "log10_of_the_prefactor_of_exp(−ΔH/RT)_per_s": 2.5}}, "300 °C": {"log10_of_the_rate_per_s": {"ωB97M-V": -5.4, "PBE0-D3(BJ)": -4.4, "r²SCAN-D4": -3.7, "ωB97M(2)": -5.4, "CCSD(T)": -5.6}, "spread_across_methods_in_powers_of_ten": 1.9, "in_ωB97M-V": {"set_by": "the saddle", "ΔH_kJ_per_mol": 88, "log10_of_the_prefactor_of_exp(−ΔH/RT)_per_s": 2.7}}, "400 °C": {"log10_of_the_rate_per_s": {"ωB97M-V": -4.1, "PBE0-D3(BJ)": -3.3, "r²SCAN-D4": -2.7, "ωB97M(2)": -4.2, "CCSD(T)": -4.3}, "spread_across_methods_in_powers_of_ten": 1.6, "in_ωB97M-V": {"set_by": "the saddle", "ΔH_kJ_per_mol": 89, "log10_of_the_prefactor_of_exp(−ΔH/RT)_per_s": 2.8}}}, "species": [{"species": "InMe2Cl", "name": "chlorodimethylindium", "formula": "C2H6ClIn", "spin": "singlet", "starts_relaxed": {"by the learned potential": 16, "by DFT, until clearly higher": 1}, "in_PBE0-D3(BJ)": {"bonds_to_the_centre": [{"ligand": "Me", "count": 2, "distances_Å": {"In–C": 2.135}, "bond_order": 0.86, "relaxed_force_constant_N_per_m": 200, "ligand's_intrinsic_charge_e": -0.28}, {"ligand": "Cl", "count": 1, "distances_Å": {"In–Cl": 2.374}, "bond_order": 0.84, "relaxed_force_constant_N_per_m": 171, "ligand's_intrinsic_charge_e": -0.45}], "angles_degrees": {"C–In–C": [140], "C–In–Cl": [110]}, "centre's_charge_e": {"intrinsic": 1.01, "Bader": 1.32}, "dipole_moment_D": 3.81, "highest_filled_level_eV": -7.59, "orbital_gap_eV": 6.36, "zero_point_energy_kJ_per_mol": 189.0, "entropy_at_298_K_J_per_mol_K": 370, "strongest_harmonic_infrared_bands_[cm⁻¹,km/mol]": [[331, 58], [542, 35], [733, 39], [755, 73], [3064, 14]], "atoms_Å": "In 0.000 0.000 0.000; C -0.372 -1.529 1.442; H -1.445 -1.584 1.624; H 0.118 -1.252 2.375; H -0.007 -2.501 1.113; C 0.916 0.268 -1.910; H 0.179 0.696 -2.589; H 1.737 0.978 -1.806; H 1.292 -0.667 -2.320; Cl -0.890 2.062 0.768"}}, {"species": "NH3", "name": "ammonia", "formula": "H3N", "smiles": "N", "spin": "singlet"}, {"species": "InMeCl(NH2)", "name": "amidochloro(methyl)indium", "formula": "CH5ClInN", "spin": "singlet", "starts_relaxed": {"by the learned potential": 24, "by DFT, until clearly higher": 1}, "in_PBE0-D3(BJ)": {"bonds_to_the_centre": [{"ligand": "Me", "count": 1, "distances_Å": {"In–C": 2.127}, "bond_order": 0.88, "relaxed_force_constant_N_per_m": 205, "ligand's_intrinsic_charge_e": -0.26}, {"ligand": "Cl", "count": 1, "distances_Å": {"In–Cl": 2.353}, "bond_order": 0.85, "relaxed_force_constant_N_per_m": 183, "ligand's_intrinsic_charge_e": -0.43}, {"ligand": "NH2", "count": 1, "distances_Å": {"In–N": 2.006}, "bond_order": 0.96, "relaxed_force_constant_N_per_m": 249, "ligand's_intrinsic_charge_e": -0.35}], "angles_degrees": {"C–In–Cl": [118], "C–In–N": [133], "Cl–In–N": [109]}, "centre's_charge_e": {"intrinsic": 1.05, "Bader": 1.46}, "dipole_moment_D": 3.62, "highest_filled_level_eV": -7.38, "orbital_gap_eV": 6.22, "zero_point_energy_kJ_per_mol": 161.9, "entropy_at_298_K_J_per_mol_K": 373, "strongest_harmonic_infrared_bands_[cm⁻¹,km/mol]": [[301, 44], [348, 153], [623, 62], [726, 28], [770, 69]], "atoms_Å": "In 0.000 0.000 0.000; C -0.683 -1.064 1.711; H -1.673 -1.482 1.538; H 0.023 -1.863 1.931; H -0.720 -0.383 2.561; Cl 2.286 0.542 -0.116; N -0.874 0.554 -1.718; H -0.391 1.229 -2.291; H -1.869 0.713 -1.757"}}, {"species": "CH4", "name": "methane", "formula": "CH4", "smiles": "C", "spin": "singlet"}], "run_times": ["search over shapes, conformers and spins, with the learned potential OrbMol-v2, 4 runs (4 to 10 atoms): 11 to 35 s each on 4 vCPUs (AMD EPYC).", "PBE0-D3(BJ) relaxations and vibrations, in the DFT code, 4 runs (4 to 10 atoms): 7 to 141 s each on 4 vCPUs (AMD EPYC).", "single points in four functionals, with PBE0's charges and bond orders, in the DFT code, 4 runs (4 to 10 atoms): 14 to 98 s each on 4 vCPUs (AMD EPYC).", "PBE0 single points without and with spin–orbit coupling, in the DFT code, 5 runs (4 to 14 atoms): 3 to 14 s each on 4 vCPUs (AMD EPYC).", "CCSD(T) in a triple-zeta basis, and MP2 in a quadruple-zeta one, in the DFT code, 2 runs (10 to 14 atoms): 30 to 73 s each on 16 vCPUs (AMD EPYC).", "CCSD(T) in a triple-zeta basis, and MP2 in a quadruple-zeta one, in the DFT code, 2 runs (4 to 5 atoms): 3 to 5 s each on 4 vCPUs (AMD EPYC).", "CCSD(T) in a triple-zeta basis, and MP2 in a quadruple-zeta one, in the DFT code (9 atoms): 38 s on 8 vCPUs (AMD EPYC).", "search for the saddle point, with the learned potential OrbMol-v2 (14 atoms): 125 s on 4 vCPUs (AMD EPYC).", "PBE0-D3(BJ) saddle search and vibrations, in the DFT code (14 atoms): 101 s on 8 vCPUs (AMD EPYC).", "single points in four functionals, with PBE0's charges and bond orders, in the DFT code (14 atoms): 79 s on 8 vCPUs (AMD EPYC)."]}